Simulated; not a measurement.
{"formula": "NaAgCrCl6", "space_group": "C2", "property": "Bader charges", "method": {"name": "r²SCAN+U (U = 1 eV on Cr), with Bader's analysis of the density", "program": "our DFT code", "known_error": "In our tests on over 100 crystals, our DFT code's and VASP's mean charges of an element differed by 0.01 e in the median, and by about 0.3 e at most, in perchlorates, where our DFT code's match a calculation with all the electrons."}, "notes": ["Sites are numbered by element in the order of the structure's list, and are given only where an element's atoms differ by 0.05 e or more.", "A Bader charge is not an oxidation state: in a salt it's usually smaller, and in an alloy it also counts how the atoms share the space.", "Our own script averages the atoms' charges, and gives any maximum of the density on a bond between two like atoms of a non-metal or metalloid to those atoms.", "The remaining notes are on the crystal's structure and ground state.", "r²SCAN+U can choose the wrong magnetic order, or give one to a crystal that really has none."], "caution": "The crystal's structure or ground state is in some doubt; see the notes after the results.", "values": {"mean_charges_e": {"Na": 0.9, "Ag": 0.86, "Cr": 1.68, "Cl": -0.57}, "charges_of_unlike_sites_e": {"Cl1": -0.55, "Cl2": -0.63, "Cl3": -0.54}, "mean_basin_volumes_Å3": {"Na": 9.9, "Ag": 16.8, "Cr": 9.2, "Cl": 29.9}}, "structure": {"cell": {"a": 6.636, "b": 10.758, "c": 6.085, "beta": 93.45}, "sites": [["Na", "2a", 0, 0, 0], ["Ag", "2b", 0, 0.6672, 0.5], ["Cr", "2b", 0, 0.3293, 0.5], ["Cl", "4c", 0.1357, 0.4918, 0.7333], ["Cl", "4c", 0.1494, 0.1853, 0.74], ["Cl", "4c", 0.2042, 0.8294, 0.7052]], "relaxed_in": "r²SCAN+U (U = 1 eV on Cr)", "starting_structure": "a calculated one from the Alexandria database"}, "ground_state": {"method": "r²SCAN+U", "program": "our DFT code", "energy_above_hull_meV_per_atom": 32, "magnetic_order": "antiferromagnetic"}, "notes_on_the_results": {"notes": ["The remaining notes are on the crystal's structure and ground state.", "The crystal's relaxation began in space group P312 with 9 atoms in the primitive cell, and didn't keep that symmetry.", "Against the structure on which the magnetic orders were first compared, the lowest one's relaxation strains the crystal by up to 5.5% and shifts atoms by up to 0.15 Å.", "The crystal has moments on Ag, which has no U, and in our tests on such compounds the gap in r²SCAN+U was typically a third of HSE06's."]}, "run_times": {"this_property": ["Our DFT code, r²SCAN+U single point with Bader charges (36 atoms, 192 k-points, spin-polarised): 3.6 min on 16 vCPUs (AMD EPYC)."]}}